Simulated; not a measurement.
{"formula": "Ag4SnP10", "space_group": "R3m", "property": "band gap", "method": {"name": "HSE06, without phonons or spin–orbit coupling, but for the values that name the coupling", "program": "dft", "known_error": "In our tests HSE06 closed several narrow gaps, of up to 0.3 eV, and an optical one of 0.75 eV. A zero can also be false where the real crystal has a lower symmetry."}, "values": {"band_gap_eV": 0.0, "band_gap_with_spin_orbit_eV": 0.0}, "structure": {"cell": {"a": 7.491, "c": 18.731}, "sites": [["Ag", "3a", 0, 0, 0], ["Ag", "9b", 0.1359, 0.8641, 0.463], ["Sn", "3a", 0, 0, 0.5859], ["P", "3a", 0, 0, 0.1308], ["P", "9b", 0.1544, 0.8456, 0.329], ["P", "9b", 0.1745, 0.8255, 0.8341], ["P", "9b", 0.1746, 0.8254, 0.9504]], "relaxed_in": "r²SCAN", "starting_structure": "a calculated one, made by putting other elements into a structure from the Materials Project or the Crystallography Open Database and relaxing it with the learned potential PET-OMat"}, "ground_state": {"method": "r²SCAN", "program": "dft", "energy_above_hull_meV_per_atom": 5, "band_gap_eV": 0.0, "band_gap_with_spin_orbit_eV": 0.0, "magnetic_order": "none"}, "notes_on_the_results": {"notes": ["The bands touch, cross or nearly do, so any gap is under 0.05 eV.", "The band edges aren't followed once the gap has closed, so how far the bands overlap or have crossed is unknown.", "When HSE06 is made self-consistent with spin–orbit coupling, any gap is still under 0.05 eV."]}, "run_times": {"this_property": ["HSE06 single point (15 atoms, 4×4×4 k-mesh): 62 s on 16 vCPUs (AMD EPYC).", "HSE06+SOC single point (15 atoms, 4×4×4 k-mesh): 9.7 min on 16 vCPUs (AMD EPYC).", "Together these used 2.9 vCPU-hours."]}}